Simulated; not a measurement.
{"formula": "Fe(C6H3O2NBr)2·2H2O", "space_group": "P2_1/c", "property": "a calculation that gave no result", "of": {"calculation": "an absorption spectrum", "settings": {"gap": "HSE06", "wavelength": 589, "thickness": 500}}, "method": {"name": "an absorption spectrum, for the crystal as relaxed in r²SCAN+rVV10", "program": "dft"}, "notes": ["The remaining notes are on the crystal's structure and ground state.", "Without a U, the gap in r²SCAN+rVV10 of a compound with moments on an open d shell can be several times too narrow.", "r²SCAN+rVV10 can choose the wrong magnetic order, or give one to a crystal that really has none."], "caution": "The crystal's structure or ground state is in some doubt; see the notes after the results.", "structure": {"cell": {"a": 10.179, "b": 9.935, "c": 6.927, "beta": 96.14}, "sites": [["N", "4e", 0.1485, 0.1502, 0.9843], ["H", "4e", 0.0139, 0.2068, 0.3736], ["H", "4e", 0.1611, 0.7296, 0.4607], ["H", "4e", 0.1687, 0.6243, 0.2877], ["H", "4e", 0.2994, 0.0204, 0.0851], ["H", "4e", 0.3947, 0.057, 0.6017], ["Fe", "2a", 0, 0, 0], ["C", "4e", 0.1138, 0.2227, 0.4398], ["C", "4e", 0.1533, 0.5262, 0.9328], ["C", "4e", 0.1989, 0.1146, 0.4796], ["C", "4e", 0.2735, 0.125, 0.0575], ["C", "4e", 0.3268, 0.1393, 0.5655], ["C", "4e", 0.3642, 0.2278, 0.0976], ["O", "4e", 0.0696, 0.5459, 0.7881], ["O", "4e", 0.1407, 0.6355, 0.4178], ["O", "4e", 0.2016, 0.6186, 0.0438], ["Br", "4e", 0.4623, 0.6838, 0.2976]], "relaxed_in": "r²SCAN+rVV10", "starting_structure": "a measured one from the Crystallography Open Database"}, "ground_state": {"method": "r²SCAN+rVV10", "program": "dft", "energy_above_hull_meV_per_atom": 238, "magnetic_order": "ferromagnetic", "kind_of_order_is_decided_in_this_method": false}, "notes_on_the_results": {"notes": ["The electrons settled in another state when the spectrum was calculated.", "The remaining notes are on the crystal's structure and ground state.", "Its volume ends 5% smaller than in the measured structure from which it began. The calculation leaves out thermal and zero-point expansion.", "The magnetic order is undecided, since the lowest states are too close to rank with confidence."]}, "run_times": {"this_calculation": ["r²SCAN+rVV10 single point with independent-particle optics (66 atoms, 60 k-points, 30-point k-mesh for the optics, 313 bands, k·p interpolation between the k-points, spin-polarised): 2.6 min on 16 vCPUs (AMD EPYC).", "r²SCAN+rVV10 single point with independent-particle optics (66 atoms, 60 k-points, 1 k-point for the optics, 90 empty bands, spin-polarised): 5.9 min on 16 vCPUs (AMD EPYC).", "Together these used 2.3 vCPU-hours."]}}